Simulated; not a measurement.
{"fragment": "Al(CH3)2", "formula": "AlC2H6", "covered_by": "F*, 24 in the cell, or 17.5 a nm²", "face": "γ-TiAl(110)", "about": "Part of a network of reactions for the thermal atomic layer deposition of TiAl on itself. The slab was cut from the crystal at rev-vdW-DF2's lattice (a = 2.808, c = 4.064 Å), and is 8.4 Å thick, with its lowest 57% of atoms held and Al outermost. Its indices are those of the usual four-atom cell, whose a is √2 times that one. In rev-vdW-DF2 it had the lowest surface energy, by only 1 to 3%, of 8 endings of 5 low-index faces that aren't polar, each in its smallest cell, at chemical potentials midway between those of the film's equilibria with its two neighbouring solids. In rev-vdW-DF2's tests of this slab with Cl, CO and an adatom, a finer k-mesh than the energies' moved an energy of adsorption by up to 0.02 eV (1.3%), a wider cell (where the site was the same) by 0.02 eV (1.4%), and more held layers by 0.09 eV (6.0%), where the percentages are of those energies' mean size. The film is taken to be this form of the crystal, though it may grow in another, or be amorphous. The clean slab has no moment in rev-vdW-DF2, but r²SCAN+rVV10 has a magnetic state that is 5 meV an atom lower, which isn't used.", "method": "Plane-wave PAW DFT in our DFT code. rev-vdW-DF2 made the structures and vibrations, from starts that learned potentials proposed, and r²SCAN+rVV10, optB88-vdW and RPBE are single points on those structures. optB88-vdW is close kin to rev-vdW-DF2, so their agreement shows little. RPBE has no dispersion, so it binds large fragments too weakly, to the slab and to each other. A star marks what is adsorbed. Energies are electronic, with no zero-point energy unless they say so. PET-MAD ran with D3 dispersion. The slab is Al48Ti36, with its lowest 48 atoms held, in a cell of 1.37 nm² by 27.5 Å, with a dipole correction. Its k-mesh is 2×2 shifted for structures and 3×3 for energies, which are extrapolated from a Gaussian smearing of 0.2 eV. Each energy had a search for lower electronic states. rev-vdW-DF2's also tested for a magnet, and the other methods have spin only where it found one. In a bond or a structure the slab's atoms are marked (s) and the layer's (l), and z is from the slab's highest atom under the layer alone. Atoms count as bonded within 1.22 times the sum of their covalent radii plus 0.1 Å, and hollows of different stacking aren't told apart. Wavenumbers are with the slab held still, so by the reduced mass the stretch of a bond to one of its atoms is too low, by up to about half where that atom is much the lighter. The layer is held still too, so the stretch of a heavy atom's bond to one of its light atoms can be several times too low. The layer's copies are spectators, and whatever the equation names is added to them. Every structure has that same count, which stay whole on the slab but are arranged anew, and its energy is taken against the layer alone, as its own search arranged it, which needn't be the lowest way. What is added can squeeze the spectators into the rest of a small cell, which can cost more than on a wide face at this coverage. Only a metal atom that is added, bare or in a complex, may bond to spectators, and not if one of its ligands is their like. Any other bond to one counts as another species, and so as another step. Whether such a layer would form, or last at a process's temperature, isn't tested here.", "the_layer_alone_in_rev-vdW-DF2": {"copies_by_their_bonds": {"F to 2 Al": 16, "F to 1 Al and 2 Ti": 8}, "copies_under_a_slab_atom": 2, "it_rebuilds_the_face": "It moves atoms of the slab by up to about 1.3 Å."}, "known_errors": ["Against 9 binding energies of H, O and small molecules on Ru, Rh and Ir, derived from measurements, the mean absolute error was 0.33 eV (29% of the mean size) in rev-vdW-DF2, 0.49 (43%) in r²SCAN+rVV10, 0.33 (29%) in optB88-vdW and 0.29 (25%) in RPBE. In rev-vdW-DF2, all of them were too strong. RPBE's error is mostly that of NH₃ and two alkanes, which it binds too weakly or not at all. In rev-vdW-DF2, 7 differences between them of over 0.2 eV (0.61 on average) were 25% off, and 100% had the right sign. So rev-vdW-DF2 missed our pass mark (0.2 eV and 25%, with differences under 50% off and 85% right in sign). Trends between faces are barely tested. No measured case had a halogen, a precursor or a large ligand, or was on Mo or a compound.", "In all 26 whole reactions that were checked against tabulated enthalpies (of metal halides, carbonyls and RuO₄), all four methods put the way from the gaseous precursor to the film too far uphill, by a mean 1.6 to 1.9 eV a molecule (47% to 57% of the mean size). Their spread doesn't show this error, and how it's shared among the steps is unknown.", "That check is of clean faces. Among spectators only two values were checked, water's binding among O on Ru and CO's barrier to burning among O on Rh (with 0.44 of a layer, against the measured 0.5), and the mean absolute error was 0.18 eV (20% of the mean size) in rev-vdW-DF2, 0.33 (37%) in r²SCAN+rVV10, 0.18 (21%) in optB88-vdW and 0.27 (30%) in RPBE. These are too few for a pass.", "A lower arrangement may exist. A fragment that is no step's reactant has seldom had such a start.", "Of 161 random states and tops on covered faces, a search twice as long from another seed found one lower by over 0.1 eV for 29 (18%), by 1.12 eV at most, and only a higher one for 25. It found one for 1 of the 2 that had none.", "In 14 random cases with no spin in the narrower cells, VASP's r²SCAN+rVV10 gave the saddles' heights over their two ends within 0.008 eV of this program's on average (1.0% of their mean size), and 0.04 eV at worst."], "search": "The learned potential PET-MAD relaxed 124 starts, and then 192 changes to the lowest. Some were set aside, as one of the slab's atoms left its site (48 starts); it broke up (4 starts); a spectator rose out of contact with the slab (3 starts). Another learned potential relaxed the lowest again. DFT relaxed 4 of the proposed structures.", "reaction": "Al(solid) + 2 CH4(g) → Al(CH3)2* + H2(g)", "its_energy_eV": {"covered": {"rev-vdW-DF2": -0.01, "r²SCAN+rVV10": 0.09, "optB88-vdW": -0.28, "RPBE": 0.31, "range": "0.59 eV, 342% of their mean size (0.37 eV without RPBE)", "signs": "differ"}}, "in_rev-vdW-DF2": {"bonded": "no bond to the slab; Al to a spectator's F (×2)", "bonds_to_the_slab_Å": "none, and the nearest contact is 3.43 Å", "own_bonds_Å": {"Al1–C2": 1.94, "C2–H3": 1.1, "C2–H4": 1.1, "C2–H5": 1.1, "Al1–C6": 1.94, "C6–H7": 1.1, "C6–H8": 1.1, "C6–H9": 1.1}, "bader_charge_e": 0.94, "bader_charges_e": {"Al1": 2.39, "C2": -0.73, "H3": 0.01, "H4": -0.0, "H5": 0.0, "C6": -0.73, "H7": 0.0, "H8": -0.0, "H9": 0.0}, "work_function_eV": {"the_layer_alone": 4.82, "with_it": 4.69}, "wavenumbers_cm-1": "35 71 87 98 118 133 173 290 310 573 604 618 695 718 722 1202 1203 1399 1403 1407 1410 2931 2935 3004 3005 3007 3008", "to_the_nearest_spectators_Å": ["Al1–F(l) 1.83", "Al1–F(l) 1.86", "H5–F(l) 2.83"], "structure_Å": "Al1 0.00 0.00 3.04; C2 -1.56 -1.04 3.57; H3 -1.25 -2.05 3.90; H4 -2.10 -0.57 4.41; H5 -2.27 -1.17 2.75; C6 1.48 0.68 4.10; H7 2.18 1.27 3.49; H8 1.14 1.32 4.93; H9 2.06 -0.14 4.55; F(l) 0.71 -0.80 1.55; F(l) -0.64 1.46 2.07; F(l) -1.68 -2.44 0.29"}, "notes": ["So that value says nothing of the layer's effect, and isn't given."], "notes_on_the_results": {"doubts": ["Al(CH3)2*, with the layer, moves an atom of the slab by about 1.5 Å, so it doesn't simply lie on the face as that was cut."]}, "run_times": ["a search for a fragment's layers with the learned potential PET-MAD (116 atoms): 7,707 s on 16 vCPUs (AMD EPYC).", "anneals by molecular dynamics, and relaxations with a learned potential, and not DFT (108 atoms): 77 s on one shared H100.", "relaxations with a learned potential, and not DFT, 2 runs (108 to 117 atoms): 2 s each on one shared H100.", "rev-vdW-DF2 relaxation of a slab in our DFT code, 9 runs (108 to 117 atoms): 86 to 773 s each on 16 vCPUs (AMD EPYC, Intel Xeon).", "rev-vdW-DF2 single point on a slab in our DFT code, with a search for lower electronic states, 4 runs (108 to 117 atoms): 22 to 1,550 s each on 16 vCPUs (AMD EPYC, Intel Xeon).", "a search for a fragment's poses with the learned potential PET-MAD (93 atoms): 303 s on 16 vCPUs (AMD EPYC).", "a search for a fragment's poses among spectators with the learned potential PET-MAD (117 atoms): 2,993 s on 16 vCPUs (Intel Xeon).", "r²SCAN+rVV10 single point on a slab in our DFT code, with a search for lower electronic states, 2 runs (108 to 117 atoms): 677 to 893 s each on 16 vCPUs (Intel Xeon).", "optB88-vdW single point on a slab in our DFT code, with a search for lower electronic states, 2 runs (108 to 117 atoms): 52 to 80 s each on 16 vCPUs (AMD EPYC).", "RPBE single point on a slab in our DFT code, with a search for lower electronic states, 2 runs (108 to 117 atoms): 73 to 90 s each on 16 vCPUs (Intel Xeon).", "rev-vdW-DF2 force constants of an adsorbate by finite differences in our DFT code, 2 runs (117 atoms): 607 to 888 s each on 16 vCPUs (AMD EPYC, Intel Xeon)."]}